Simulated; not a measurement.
{"formula": "Li2FeSiO4", "space_group": "P2_1/c", "property": "effective masses", "method": {"name": "r²SCAN+U without spin–orbit coupling or phonons, as the bare bands' conductivity masses, averaged over each edge's carriers at 300 K", "program": "The DFT code and BoltzTraP2 26.3.1"}, "notes": ["A carrier's mass is the harmonic mean over directions.", "The distance to the next band is the least at one k-point, among the states within 0.1 eV of the edge.", "The masses are averaged over magnetic domains.", "The moments are held in their order, which a real crystal may have lost at 300 K. Another order, even of nearly the same energy, can halve or double a heavy mass.", "Values are capped at 50 mₑ. A heavier mass is only rough, and the interpolation's noise can make it far too light.", "These masses can depend strongly on the U, and with the same U two codes differed by a quarter in one of our tests. Real carriers in such a crystal may hop as small polarons, which are left out.", "The remaining notes are on the crystal's structure and ground state.", "In our tests on oxides, the gap in r²SCAN with a U missed measured ones by 0.5 eV on average, and was about as often too wide as too narrow.", "r²SCAN+U can choose the wrong magnetic order, or give one to a crystal that really has none."], "caution": "Some of these results are doubtful; see the notes after them.", "structure": {"cell": {"a": 8.213, "b": 5.013, "c": 10.598, "beta": 130.09}, "sites": [["Li", "4e", 0.0016, 0.1921, 0.0863], ["Li", "4e", 0.4949, 0.2083, 0.3286], ["Fe", "4e", 0.2497, 0.2001, 0.4608], ["Si", "4e", 0.2493, 0.6914, 0.2913], ["O", "4e", 0.0333, 0.7016, 0.6132], ["O", "4e", 0.2481, 0.7154, 0.9388], ["O", "4e", 0.252, 0.1346, 0.7857], ["O", "4e", 0.4582, 0.6897, 0.8222]], "relaxed_in": "r²SCAN+U (U = 2.5 eV on Fe)", "starting_structure": "a calculated one from the Materials Project"}, "values": {"electron_mass_mₑ": 0.78, "electron_masses_by_direction_mₑ": {"at 5° from c": 0.7, "along b": 0.75, "at 5° from the normal to the bc plane": 0.93}, "electron_density_of_states_mass_mₑ": 0.74, "effective_density_of_conduction_states_at_300_K_per_cm3": 1.6e+19, "distance_to_the_next_conduction_band_of_its_spin_eV": 0.33, "hole_mass_mₑ": "over 50", "hole_masses_by_direction_mₑ": {"at 11° from c": "over 50", "along b": "over 50", "at 11° from the normal to the bc plane": "over 50"}, "hole_density_of_states_mass_mₑ": 27, "effective_density_of_valence_states_at_300_K_per_cm3": 3.5e+21, "distance_to_the_next_valence_band_of_its_spin_eV": 0.0}, "ground_state": {"method": "r²SCAN+U", "program": "dft", "energy_above_hull_meV_per_atom": 0, "magnetic_order": "antiferromagnetic"}, "notes_on_the_results": {"notes": ["Holes: 84 mₑ at 11° from c, 300 along b and 340 at 11° from the normal to the bc plane, with a harmonic mean of 170. Their density-of-states mass, with all bands and valleys, is 27.0 mₑ. At the edge's own wavevector, the next band of its spin lies 0.02 eV lower. Among the states within 0.1 eV of the edge, that vertical distance falls to zero.", "The magnetic cell is twice as large as the crystal's primitive cell. That folds the bands, so the next band can be the same one, brought from another wavevector.", "The remaining notes are on the crystal's structure and ground state.", "The lowest calculated mixture of competing phases rests on the fitted energy of Fe, with which that metal's compounds are usually off by 0.1 eV for each of its atoms, and seldom by over 0.3. Alloys and other metal-rich compounds of Fe are left out in r²SCAN+U, and one of them might lower the mixture."], "on_the_method": {"known_error": "We have no test on magnets or on bands as narrow as its holes', whose masses depend strongly on the functional and the U, and whose real carriers often hop as small polarons."}}, "run_times": {"this_property": ["r²SCAN+U single point with band energies, 7 runs (64 atoms, 64 k-points, spin-polarised): from 2.1 min (bands at 42 k-points) to 4.9 min (bands at 160 k-points) on 16 vCPUs, summing to 28 min.", "BoltzTraP2, band interpolation and Boltzmann transport (64 atoms, 18 bands, 414 irreducible k-points): 6 s on 4 vCPUs (AMD EPYC).", "Together these used 7.5 vCPU-hours."]}}